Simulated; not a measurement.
{"formula": "Na2YAcS4", "space_group": "P2/m", "property": "refractive index and optical absorption", "method": {"name": "r²SCAN+rVV10 by independent particles, moved to HSE06's gap, without excitons, local fields, phonons or spin–orbit coupling", "program": "dft", "known_error": "In our tests on 54 crystals with direct gaps over 1.2 eV, it missed the refractive index measured below the gap by 3% on average, while Abbe numbers were about a quarter too high, and absorption near the edge was often only half the measured."}, "notes": ["The onsets share the error of HSE06's gap. In our tests on 150 semiconductors to which it gave 1 to 4 eV, HSE06 missed the measured gap by 0.3 eV on average, and was up to about 1 eV too narrow in ionic ones.", "The remaining notes are on the crystal's structure and ground state.", "The gap in r²SCAN+rVV10 is typically 20 to 30% too narrow, by our tests.", "With spin–orbit coupling a gap in r²SCAN+rVV10 is usually too narrow, so it needn't be nearer the real one than the gap without."], "caution": "Some of these results are doubtful; see the notes after them.", "values": {"refractive_index_at_long_wavelengths": 2.19, "electronic_permittivity": 4.79, "refractive_index_at_589_nm": 2.29, "refractive_index_at_589_nm_by_polarisation": {"perpendicular to the bc plane": 2.21, "along b": 2.32, "along c": 2.34}, "birefringence_at_long_wavelengths": 0.106, "birefringence_at_589_nm": 0.128, "abbe_number": 16, "onset_of_direct_absorption_at_1_per_μm_eV": 3.72, "onset_above_band_gap_eV": 0.37, "onset_of_direct_absorption_at_10_per_μm_eV": 3.96, "direct_absorption_at_589_nm_per_μm": 0, "efficiency_of_an_ideal_solar_cell_0.5_μm_thick_by_direct_absorption_percent": 0.5}, "structure": {"cell": {"a": 7.015, "b": 4.149, "c": 7.222, "beta": 110.05}, "sites": [["Na", "1a", 0, 0, 0], ["Na", "1f", 0, 0.5, 0.5], ["Y", "1e", 0.5, 0.5, 0], ["Ac", "1g", 0.5, 0, 0.5], ["S", "2m", 0.2668, 0, 0.7714], ["S", "2n", 0.2588, 0.5, 0.2331]], "relaxed_in": "r²SCAN+rVV10", "starting_structure": "a calculated one from the Alexandria database"}, "ground_state": {"method": "r²SCAN+rVV10", "program": "dft", "energy_above_hull_meV_per_atom": 32, "magnetic_order": "none"}, "notes_on_the_results": {"notes": ["Every transition is moved up by 0.57 eV, which makes the least direct gap 3.41 eV, as in HSE06. The band gap in HSE06 is 3.35 eV, and without phonons nothing is absorbed between the two.", "The transition across r²SCAN+rVV10's least direct gap, at Γ, is weak: its Kane energy 2|p|²/m is 0.05 eV, as a mean over polarisations. That is summed over the 2 transitions within about 0.03 eV of the lowest. The first transition at that point whose mean Kane energy is 1 eV or more lies 0.54 eV higher.", "Direct absorption that is under 1 per μm, but can still matter in a thick piece, begins at the least direct gap of 3.41 eV.", "Some polarisation reaches 1 per μm at 3.67 eV, and at 3.84 eV all of them do, a spread of 0.17 eV. The first polarisation lies along b and the last at 41° from a, 90° apart.", "Up to 10 eV, the mean ε₂, smoothed by 0.1 eV, has peaks of 5.4 at 4.8 eV and 8.5 at 7.3 eV.", "Spin–orbit coupling, which is left out, narrows the least direct gap by 0.05 eV, and may move the onsets by as much."]}, "run_times": {"this_property": ["HSE06 single point with band energies (8 atoms, 48 k-points, bands at 6 k-points): 21 s on 16 vCPUs (Intel Xeon).", "r²SCAN+rVV10 single point with independent-particle optics, 2 runs (8 atoms, 96 k-points): 58 s (1 k-point for the optics, 34 empty bands) and 11 min (54 empty bands, k·p interpolation between the k-points) on 4 vCPUs (Intel Xeon).", "Together these used 53 vCPU-minutes."]}}